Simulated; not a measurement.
{"formula": "AuIn5S8", "space_group": "F-43m", "property": "Seebeck coefficient against doping and temperature", "of": {"carriers": "holes"}, "method": {"name": "Boltzmann equation at a constant relaxation time, on r²SCAN's bands with spin–orbit coupling", "program": "The DFT code and BoltzTraP2 26.3.1", "known_error": "In our tests on six undoped semimetals at 300 K, it had the wrong sign in four, and missed the measured coefficients by 9 to 177 μV/K. In later tests with the DFT code on ScAs and WSi₂, whose bands overlap by over 1 eV, it had the right signs, and missed their small coefficients by up to 7 μV/K. In our tests on 18 doped crystals with gaps under 1 eV in r²SCAN, it missed 76 measured coefficients by 24 μV/K in the median, and nine in ten by under 100."}, "notes": ["BoltzTraP2 interpolated the bands from 107 k-points that symmetry leaves distinct, and misses further points near the edges by about 2 meV.", "The undoped values hang on the gap, and the coefficient above all on the assumption that electrons and holes have the same relaxation time.", "Each mass is that of one parabolic band with as many holes and the same conductivity or Seebeck coefficient. Those are of the holes alone, and count the undoped crystal's own among them.", "While one sign of carrier conducts, the coefficient depends on how the relaxation time changes with energy, and not on its length. The second set of values has scattering in proportion to the density of states, which in doped crystals missed measurements by more, nearly always falling short, and sometimes had the wrong sign.", "Doping only moves the Fermi level in the static crystal's bands, which is crude at 10²¹ per cm³. Phonon drag and polarons are left out, and whether the crystal can be so doped or so heated isn't calculated.", "The remaining notes are on the crystal's structure and ground state.", "The ground state's two gaps alone don't show whether spin–orbit coupling has inverted the bands."], "caution": "Some of these results are doubtful; see the notes after them.", "structure": {"cell": {"a": 10.857}, "sites": [["Au", "4a", 0, 0, 0], ["In", "4c", 0.25, 0.25, 0.25], ["In", "16e", 0.6305, 0.6305, 0.6305], ["S", "16e", 0.3838, 0.3838, 0.3838], ["S", "16e", 0.8684, 0.8684, 0.8684]], "relaxed_in": "r²SCAN", "starting_structure": "a calculated one from the Alexandria database"}, "values": {"net_doping_per_cm3": [1e+18, 1e+19, 1e+20, 1e+21], "seebeck_coefficient_microvolt_per_K": {"300 K": [-96, 59, 320, 141], "600 K": [-81, -68, 134, 183], "900 K": [-79, -74, 6, 187]}, "seebeck_coefficient_with_scattering_by_density_of_states_microvolt_per_K": {"300 K": [-101, -153, -271, 73], "600 K": [-65, -74, -131, -188], "900 K": [-55, -59, -90, -179]}, "conductivity_over_relaxation_time_1e18_per_ohm_m_s": {"300 K": [0.55, 0.37, 1.2, 11], "600 K": [2.6, 2.3, 1.9, 10], "900 K": [5.1, 4.9, 3.7, 9.5]}, "undoped_seebeck_coefficient_microvolt_per_K": {"300 K": -104, "600 K": -82, "900 K": -79}, "undoped_seebeck_coefficient_with_scattering_by_density_of_states_microvolt_per_K": {"300 K": -93, "600 K": -64, "900 K": -55}, "undoped_conductivity_over_relaxation_time_1e18_per_ohm_m_s": {"300 K": 0.61, "600 K": 2.6, "900 K": 5.2}, "undoped_carriers_of_each_sign_per_cm3": {"300 K": 2.5e+18, "600 K": 1.4e+19, "900 K": 3.2e+19}, "fermi_level_below_the_valence_band_top_eV": {"300 K": [-0.14, -0.1, -0.04, 0.03], "600 K": [-0.24, -0.22, -0.13, 0.0], "900 K": [-0.32, -0.31, -0.22, -0.04]}, "conductivity_mass_in_electron_masses": {"300 K": [2.4, 2.4, 2.4, 2.5], "600 K": [2.7, 2.7, 2.7, 2.9], "900 K": [3.0, 3.0, 3.0, 3.1]}, "seebeck_mass_in_electron_masses": {"300 K": [6.7, 6.6, 6.6, 5.6], "600 K": [4.8, 4.8, 4.7, 4.3], "900 K": [3.9, 3.9, 3.8, 3.6]}, "highest_power_factor_over_relaxation_time_1e10_W_per_m_K2_s": {"300 K": 24, "600 K": 33, "900 K": 33}, "doping_at_that_power_factor_per_cm3": {"300 K": 6e+20, "600 K": 1e+21, "900 K": 1e+21}, "seebeck_coefficient_at_that_power_factor_microvolt_per_K": {"300 K": 182, "600 K": 183, "900 K": 187}, "gap_of_these_bands_eV": 0.09}, "ground_state": {"method": "r²SCAN", "program": "dft", "energy_above_hull_meV_per_atom": 22, "magnetic_order": "none"}, "notes_on_the_results": {"notes": ["The undoped crystal's own electrons and holes change the coefficient by 10 μV/K or more up to 10²⁰ per cm³ at 300 K, up to 10²⁰ at 600 K and up to 10²¹ at 900 K, and the second set's often at heavier doping and lower temperature too. Those values, of which some even have their sign reversed, hang on the gap, and on giving electrons and holes the same relaxation time. r²SCAN usually makes a gap too narrow. HSE06 gives these bands a gap of 0.56 eV.", "The bands have a gap of 0.09 eV, against a gap of 0.15 eV without spin–orbit coupling. A narrow gap or an overlap can change much with the method, and these results with it.", "Within 0.3 eV of their top, the valence bands have maxima at a point near k = (0.47, 0.47, 0) (12 valleys, in one spin–orbit branch), at L (4 valleys, in one spin–orbit branch, 0.02 eV lower), at L (4 valleys, 0.11 eV lower) and at Γ (one valley, 0.18 eV lower). Here k is in the reciprocal axes of the conventional cell. Valleys with a barrier of under 15 meV between them count as one. Where the coupling parts the spins, a valley that is named for a point may lie beside it.", "The highest power factor is sought among the dopings of 10¹⁷ to 10²¹ per cm³ that give the coefficient the carriers' own sign, and leave the Fermi level within 0.5 eV of the gap. At 600 and 900 K it is still rising at one of those limits.", "The remaining notes are on the crystal's structure and ground state.", "In r²SCAN, a gap as narrow as this crystal's is often half the real one, or less."]}, "run_times": {"this_property": ["r²SCAN+SOC single point with band energies, 4 runs (14 atoms, 4×4×4 k-mesh): from 13 s (bands at 7 k-points) to 61 s (bands at 64 k-points) on 16 vCPUs, summing to 1.9 min.", "BoltzTraP2, band interpolation and Boltzmann transport (14 atoms, 18 bands, 107 irreducible k-points): 6 s on 4 vCPUs (AMD EPYC).", "BoltzTraP2, band interpolation and search for valleys (14 atoms, 18 bands, 107 irreducible k-points): 7 s on 4 vCPUs (AMD EPYC).", "Together these used 32 vCPU-minutes."]}}